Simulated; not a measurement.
{"formula": "Ba4Si3Br2", "space_group": "P2_1/c", "property": "refractive index and optical absorption", "method": {"name": "r²SCAN+rVV10 by independent particles, moved to HSE06's gap, without excitons, local fields, phonons or spin–orbit coupling", "program": "dft", "known_error": "In our tests on 54 crystals with direct gaps over 1.2 eV, it missed the refractive index measured below the gap by 3% on average, while Abbe numbers were about a quarter too high, and absorption near the edge was often only half the measured."}, "notes": ["Coordinates of k are in the reciprocal axes of the conventional cell."], "caution": "The crystal's structure or ground state is in some doubt; see the notes after the results.", "values": {"refractive_index_at_long_wavelengths": 3.5, "electronic_permittivity": 12.3, "refractive_index_at_589_nm": 3.2, "refractive_index_at_589_nm_by_polarisation": {"at 15° from a": 3.08, "along b": 3.24, "at 27° from c": 3.29}, "birefringence_at_long_wavelengths": 0.39, "birefringence_at_589_nm": 0.202, "abbe_number": null, "onset_of_direct_absorption_at_1_per_μm_eV": 0.74, "onset_above_band_gap_eV": 0.04, "onset_of_direct_absorption_at_10_per_μm_eV": 1.07, "direct_absorption_at_589_nm_per_μm": 24, "efficiency_of_an_ideal_solar_cell_0.5_μm_thick_by_direct_absorption_percent": 22.5}, "structure": {"cell": {"a": 15.03, "b": 8.83, "c": 8.817, "beta": 101.93}, "sites": [["Ba", "4e", 0.044, 0.2114, 0.0215], ["Ba", "4e", 0.1478, 0.558, 0.8734], ["Ba", "4e", 0.332, 0.6634, 0.2654], ["Ba", "4e", 0.3504, 0.1768, 0.1195], ["Si", "4e", 0.0884, 0.5631, 0.2409], ["Si", "4e", 0.1868, 0.5678, 0.4933], ["Si", "4e", 0.1999, 0.1321, 0.8042], ["Br", "4e", 0.3676, 0.9939, 0.4488], ["Br", "4e", 0.4925, 0.6394, 0.6335]], "relaxed_in": "r²SCAN+rVV10", "starting_structure": "a measured one from the Crystallography Open Database"}, "ground_state": {"method": "r²SCAN+rVV10", "program": "dft", "energy_above_hull_meV_per_atom": 0, "magnetic_order": "none"}, "notes_on_the_results": {"notes": ["Every transition is moved up by 0.26 eV, which makes the least direct gap 0.74 eV, as in HSE06. The band gap in HSE06 is 0.70 eV, and without phonons nothing is absorbed between the two.", "The transition across r²SCAN+rVV10's least direct gap, at a point near k = (0.37, 0.06, 0.37), is weak: its Kane energy 2|p|²/m is 0.11 eV, as a mean over polarisations. That is summed over the 2 transitions within about 0.03 eV of the lowest. The first transition at that point whose mean Kane energy is 1 eV or more lies 1.60 eV higher.", "The polarisations' onsets lie close together: their spread, from where one reaches 1 per μm to where all do, is 0.01 eV.", "Up to 8 eV, the mean ε₂, smoothed by 0.1 eV, has a peak of 9.9 at 2.4 eV.", "Light of 589 nm lies above the direct gap, so the index there is the real part of a complex one, which we haven't tested and which can change fast with the wavelength. The mean index doesn't rise from 656 nm to 486, where it is 3.36 and 2.80, so it has no Abbe number.", "Sunlight (AM1.5G) offers 60.8 mA/cm² above the band gap of 0.70 eV, of which a film 500 nm thick on a mirror, with no reflection at its front, absorbs 58.1. With only the radiative loss of a perfect absorber with that gap, a film's efficiency would be 22.5%.", "The onsets share the error of HSE06's gap. In our tests on 27 semiconductors to which it gave under 1 eV, HSE06 missed the measured gap by 0.2 eV on average.", "The remaining notes are on the crystal's structure and ground state.", "In r²SCAN+rVV10, a gap as narrow as this crystal's is often half the real one, or less."]}, "run_times": {"this_property": ["HSE06 single point with band energies (36 atoms, 4 k-points, bands at 10 k-points): 84 s on 32 vCPUs (AMD EPYC).", "r²SCAN+rVV10 single point with independent-particle optics (36 atoms, 36 k-points, 18-point k-mesh for the optics, 409 bands, k·p interpolation between the k-points): 83 s on 16 vCPUs (AMD EPYC).", "r²SCAN+rVV10 single point with independent-particle optics (36 atoms, 36 k-points, 1 k-point for the optics, 127 empty bands): 60 s on 16 vCPUs (AMD EPYC).", "Together these used 83 vCPU-minutes."]}}